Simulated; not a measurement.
{"formula": "Y2Ni3PtIn2", "space_group": "P3m1", "property": "Bader charges", "method": {"name": "r²SCAN, with Bader's analysis of the density", "program": "our DFT code", "known_error": "In our tests on over 100 crystals, our DFT code's and VASP's mean charges of an element differed by 0.01 e in the median, and by about 0.3 e at most, in perchlorates, where our DFT code's match a calculation with all the electrons."}, "notes": ["Sites are numbered by element in the order of the structure's list, and are given only where an element's atoms differ by 0.05 e or more.", "A Bader charge is not an oxidation state: in a salt it's usually smaller, and in an alloy it also counts how the atoms share the space.", "Our own script averages the atoms' charges, and gives any maximum of the density on a bond between two like atoms of a non-metal or metalloid to those atoms.", "Electrons between the atoms, as in an electride, count as an atom's unless the density has a maximum there.", "The values leave out spin–orbit coupling."], "values": {"mean_charges_e": {"Y": 1.69, "Ni": -0.71, "Pt": -1.52, "In": 0.13}, "charges_of_unlike_sites_e": {"Y1": 1.73, "Y2": 1.65, "Ni1": -0.78, "Ni2": -0.66, "Ni3": -0.67, "In1": -0.05, "In2": 0.31}, "mean_basin_volumes_Å3": {"Y": 14.9, "Ni": 17.0, "Pt": 25.2, "In": 20.2}}, "structure": {"cell": {"a": 4.422, "c": 8.637}, "sites": [["Y", "1a", 0, 0, 0], ["Y", "1b", "1/3", "2/3", 0.4899], ["Ni", "1a", 0, 0, 0.3285], ["Ni", "1a", 0, 0, 0.6519], ["Ni", "1b", "1/3", "2/3", 0.1683], ["Pt", "1b", "1/3", "2/3", 0.8392], ["In", "1c", "2/3", "1/3", 0.2482], ["In", "1c", "2/3", "1/3", 0.7305]], "relaxed_in": "r²SCAN", "starting_structure": "a calculated one from the Open Quantum Materials Database"}, "ground_state": {"method": "r²SCAN", "program": "our DFT code", "energy_above_hull_meV_per_atom": 115, "magnetic_order": "none"}, "run_times": {"this_property": ["Our DFT code, r²SCAN single point with Bader charges (8 atoms, 726 k-points): 74 s on 4 vCPUs (Intel Xeon)."]}}